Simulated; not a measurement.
{"material": "amorphous Nb₀.₈Mg₀.₂O₁.₆N₀.₄ on GaN", "family": "amorphous insulators on GaN and silicon carbide", "design": {"channel": "GaN", "host": "Nb", "guest": "Mg", "share": 0.2, "nitrogen": 0.2}, "what": "one cell of amorphous Nb₀.₈Mg₀.₂O₁.₆N₀.₄", "formula": "Mg7Nb28N14O56", "method": "Quenched from the melt with the learned potential PET-MAD, which also gave the vibrations, and relaxed with its cell in r²SCAN (our DFT code). The gap with vibrations is from one snapshot, so its difference from the gap at rest is noisy. A gap is at Γ. It passes over one filled level for every 20 anions, and up to as many empty ones that are spread over fewer than ten atoms. The optical permittivity is from r²SCAN in VASP.", "check_against_measurements": {"summary": "Barriers for holes were compared with 18 photoemission values from three groups, mostly of simple oxides on GaN. A change of insulator within one group's values was 0.63 eV off, against 1.03 eV for predicting no change, but among the metal oxides alone it was hardly better than predicting no change. Barriers for electrons failed the same check (1.6 eV off, no better than no change), and oxynitrides, the interface's own dipole and the other properties are unchecked.", "properties": {"barrier for holes": {"bar": "missed, with an error in a change of 0.63 eV, where 0.5 was allowed and predicting no change gives 1.03", "least_change_taken_as_resolved": "0.65 eV"}}, "failed": {"barrier for electrons": "an error in a change of 1.63 eV, against a bar of 0.50 and 1.60 for predicting no change"}}, "known_limit": "Against 12 measured cases on GaN and SiC, ten of this method's conduction edges were within about 0.8 eV, as often high as low. MgO's was about 3 eV too low, and that of an oxide of Al and Ti 1.5 eV too high. So a change in the barrier for electrons between insulators was no better than predicting none.", "caveats": ["By our own rule, a cell is partly crystallised if its cations' strongest Bragg peak is over half a perfect crystal's. Glassy ones have 0.15 to 0.4 of it, and some lie between.", "The hybrid's gaps of these glasses can miss those of real films by about 2 eV either way. Silica's is 9.9 eV against a measured 8.9 (Afanas'ev and Stesmans, 2000), and MgO's barriers on GaN are 2.3 eV for holes and 0.1 for electrons, against a measured 1.2 and 2.8 (Supardan and colleagues, 2019)."], "quench_ps": 14.1, "partly_crystallised": false, "gap_ev": {"r2scan": 3.007, "hse06": 3.891, "dielectric_dependent_pbe0": 4.474, "dielectric_dependent_pbe0_with_vibrations": 4.192}, "cations": {"Mg": {"anions_around": 4.857, "median_bond_angstrom": 2.023}, "Nb": {"anions_around": 5.321, "median_bond_angstrom": 1.966}}, "largest_force_left_ev_angstrom": 0.063, "structure_from_learned_potential": {"lattice_angstrom": [[11.797, 0.0, 0.0], [0.0, 11.797, 0.0], [0.0, 0.0, 11.797]], "sites_fractional": [["O", 0.2336, 0.5768, 0.5672], ["Mg", 0.1593, 0.5921, 0.8482], ["Nb", 0.6936, 0.1232, 0.7403], ["O", 0.8842, 0.5556, 0.5534], ["Nb", 0.3144, 0.8274, 0.9004], ["Nb", 0.9577, 0.1078, 0.3642], ["N", 0.1103, 0.4232, 0.1614], ["O", 0.2413, 0.808, 0.309], ["O", 0.7701, 0.2371, 0.8278], ["N", 0.2214, 0.3426, 0.3593], ["O", 0.6645, 0.9313, 0.9894], ["O", 0.0804, 0.6361, 0.7046], ["O", 0.8742, 0.2586, 0.0437], ["Nb", 0.7488, 0.3119, 0.973], ["O", 0.445, 0.8186, 0.0099], ["Nb", 0.4504, 0.2346, 0.8391], ["Mg", 0.5652, 0.0649, 0.987], ["Nb", 0.1762, 0.8648, 0.1857], ["Mg", 0.0257, 0.2582, 0.1065], ["Nb", 0.9562, 0.8416, 0.5043], ["O", 0.1695, 0.914, 0.6512], ["O", 0.5764, 0.1069, 0.1507], ["O", 0.7524, 0.9714, 0.7367], ["N", 0.3332, 0.6092, 0.9481], ["N", 0.6506, 0.6576, 0.0552], ["Nb", 0.4672, 0.6639, 0.0272], ["Nb", 0.7365, 0.8115, 0.0489], ["O", 0.5409, 0.5607, 0.9072], ["O", 0.0677, 0.0562, 0.8336], ["Nb", 0.7707, 0.5166, 0.4394], ["N", 0.489, 0.3597, 0.7455], ["O", 0.52, 0.7107, 0.3629], ["O", 0.8657, 0.4234, 0.3618], ["O", 0.7816, 0.8796, 0.4909], ["O", 0.8901, 0.2, 0.4613], ["Nb", 0.6405, 0.8021, 0.3964], ["O", 0.5844, 0.6104, 0.5719], ["Nb", 0.392, 0.4846, 0.8534], ["Nb", 0.7024, 0.6067, 0.8805], ["O", 0.2909, 0.9684, 0.8441], ["O", 0.4456, 0.4258, 0.2098], ["O", 0.0991, 0.6937, 0.1908], ["N", 0.6776, 0.4112, 0.5193], ["Nb", 0.2851, 0.1305, 0.0835], ["Nb", 0.1808, 0.0578, 0.7446], ["O", 0.2718, 0.9991, 0.1705], ["O", 0.5895, 0.825, 0.5606], ["O", 0.8004, 0.727, 0.9161], ["O", 0.6948, 0.5015, 0.7475], ["Nb", 0.2653, 0.3969, 0.2232], ["O", 0.6786, 0.3661, 0.1272], ["O", 0.8926, 0.8499, 0.0815], ["O", 0.6622, 0.7271, 0.7453], ["O", 0.0261, 0.2174, 0.2708], ["O", 0.6556, 0.1927, 0.3513], ["Nb", 0.0422, 0.5503, 0.5758], ["O", 0.5832, 0.9561, 0.3631], ["Nb", 0.4847, 0.5514, 0.3056], ["Nb", 0.8789, 0.8826, 0.2376], ["O", 0.3119, 0.3428, 0.5734], ["O", 0.4399, 0.4866, 0.4501], ["O", 0.4045, 0.3602, 0.9561], ["Nb", 0.7301, 0.5225, 0.1288], ["O", 0.9312, 0.7831, 0.3498], ["N", 0.8775, 0.5605, 0.1604], ["N", 0.9018, 0.8019, 0.6521], ["O", 0.4474, 0.7898, 0.7936], ["O", 0.6424, 0.5243, 0.2872], ["O", 0.3404, 0.252, 0.169], ["O", 0.2916, 0.5465, 0.3111], ["Mg", 0.7362, 0.2578, 0.4758], ["Nb", 0.4909, 0.7248, 0.6575], ["Nb", 0.2145, 0.3095, 0.6899], ["O", 0.5954, 0.2426, 0.972], ["O", 0.0466, 0.947, 0.2263], ["N", 0.8353, 0.0433, 0.2761], ["O", 0.2393, 0.4459, 0.7958], ["O", 0.4403, 0.5711, 0.7104], ["N", 0.7207, 0.8386, 0.2223], ["N", 0.7686, 0.4778, 0.9613], ["O", 0.2237, 0.7425, 0.7987], ["O", 0.0773, 0.4073, 0.6327], ["O", 0.4364, 0.6451, 0.1776], ["Nb", 0.5841, 0.4675, 0.6431], ["Mg", 0.0315, 0.3791, 0.3339], ["Mg", 0.1565, 0.669, 0.3527], ["Nb", 0.6603, 0.0634, 0.2748], ["N", 0.2923, 0.1986, 0.7833], ["O", 0.7411, 0.6766, 0.4081], ["O", 0.1309, 0.1806, 0.6408], ["O", 0.6783, 0.1709, 0.599], ["N", 0.0851, 0.7333, 0.5083], ["O", 0.35, 0.7634, 0.5856], ["Nb", 0.194, 0.7576, 0.6308], ["Mg", 0.5175, 0.2932, 0.1188], ["N", 0.5488, 0.1084, 0.8014], ["O", 0.1498, 0.1799, 0.0339], ["Nb", 0.749, 0.8363, 0.6554], ["O", 0.4032, 0.1169, 0.982], ["Nb", 0.2779, 0.4651, 0.4656], ["Nb", 0.0346, 0.5675, 0.1153], ["O", 0.0113, 0.9887, 0.4678], ["O", 0.0947, 0.5159, 0.4182], ["O", 0.0486, 0.5794, 0.965], ["O", 0.2139, 0.8272, 0.0279]]}, "structure_after_r2scan": {"lattice_angstrom": [[11.405, 0.282, 0.256], [0.282, 11.649, -0.116], [0.256, -0.116, 12.2]], "sites_fractional": [["O", 0.2297, 0.5706, 0.5688], ["Mg", 0.1408, 0.598, 0.8341], ["Nb", 0.6923, 0.1436, 0.7475], ["O", 0.8682, 0.5555, 0.5526], ["Nb", 0.3017, 0.8287, 0.8922], ["Nb", 0.9437, 0.1089, 0.3505], ["N", 0.1112, 0.4335, 0.171], ["O", 0.2294, 0.8098, 0.3082], ["O", 0.7744, 0.2397, 0.8468], ["N", 0.2333, 0.3381, 0.3508], ["O", 0.6803, 0.9124, 0.986], ["O", 0.0607, 0.6437, 0.7001], ["O", 0.9258, 0.2392, 0.0378], ["Nb", 0.7808, 0.2836, 0.9997], ["O", 0.4419, 0.8217, 0.993], ["Nb", 0.425, 0.2312, 0.839], ["Mg", 0.5781, 0.0546, 0.9884], ["Nb", 0.1769, 0.8679, 0.185], ["Mg", 0.0601, 0.2642, 0.1223], ["Nb", 0.9578, 0.8532, 0.4967], ["O", 0.155, 0.9157, 0.6428], ["O", 0.5271, 0.0393, 0.1547], ["O", 0.752, 0.9905, 0.7268], ["N", 0.3287, 0.6214, 0.9386], ["N", 0.6474, 0.6554, 0.0552], ["Nb", 0.4614, 0.6688, 0.0222], ["Nb", 0.7555, 0.7852, 0.028], ["O", 0.5419, 0.5484, 0.9109], ["O", 0.0444, 0.0742, 0.8201], ["Nb", 0.7533, 0.5185, 0.4432], ["N", 0.4876, 0.3485, 0.7456], ["O", 0.5056, 0.7242, 0.3567], ["O", 0.8611, 0.4425, 0.3541], ["O", 0.7811, 0.8857, 0.4828], ["O", 0.8531, 0.1948, 0.4435], ["Nb", 0.6327, 0.8078, 0.3936], ["O", 0.6002, 0.5993, 0.5726], ["Nb", 0.3862, 0.488, 0.8487], ["Nb", 0.7108, 0.569, 0.8852], ["O", 0.2752, 0.9697, 0.8322], ["O", 0.4535, 0.439, 0.1965], ["O", 0.1057, 0.6982, 0.179], ["N", 0.6619, 0.4001, 0.5099], ["Nb", 0.3578, 0.1214, 0.1301], ["Nb", 0.1662, 0.0612, 0.7347], ["O", 0.2787, 0.9947, 0.179], ["O", 0.5816, 0.8297, 0.5558], ["O", 0.8087, 0.6999, 0.9001], ["O", 0.7055, 0.4856, 0.747], ["Nb", 0.2816, 0.3748, 0.2155], ["O", 0.7261, 0.3642, 0.1493], ["O", 0.8992, 0.8341, 0.0851], ["O", 0.6614, 0.7443, 0.7287], ["O", 0.0212, 0.2242, 0.2761], ["O", 0.6311, 0.191, 0.3137], ["Nb", 0.0296, 0.5583, 0.5742], ["O", 0.5758, 0.9764, 0.3883], ["Nb", 0.4635, 0.5729, 0.2951], ["Nb", 0.8742, 0.8753, 0.2355], ["O", 0.3107, 0.3412, 0.5609], ["O", 0.4373, 0.5006, 0.4361], ["O", 0.3902, 0.3596, 0.9452], ["Nb", 0.7324, 0.5281, 0.14], ["O", 0.9428, 0.7847, 0.3448], ["N", 0.8728, 0.5914, 0.1545], ["N", 0.9021, 0.8165, 0.6411], ["O", 0.4403, 0.7849, 0.7874], ["O", 0.6341, 0.5344, 0.2844], ["O", 0.4148, 0.2386, 0.2165], ["O", 0.2836, 0.551, 0.307], ["Mg", 0.6868, 0.2341, 0.4617], ["Nb", 0.5025, 0.7226, 0.6563], ["Nb", 0.207, 0.3147, 0.675], ["O", 0.6565, 0.193, 0.0488], ["O", 0.0392, 0.9554, 0.2226], ["N", 0.8232, 0.0393, 0.2645], ["O", 0.2381, 0.4527, 0.7851], ["O", 0.4506, 0.5642, 0.7108], ["N", 0.7064, 0.8506, 0.2395], ["N", 0.7752, 0.4587, 0.9716], ["O", 0.2093, 0.7459, 0.7917], ["O", 0.0683, 0.4132, 0.6346], ["O", 0.4154, 0.6648, 0.1688], ["Nb", 0.5875, 0.4528, 0.6483], ["Mg", 0.0309, 0.389, 0.3292], ["Mg", 0.1391, 0.6727, 0.3432], ["Nb", 0.6407, 0.0363, 0.2644], ["N", 0.2763, 0.1996, 0.7767], ["O", 0.7362, 0.6813, 0.4072], ["O", 0.1289, 0.1836, 0.6294], ["O", 0.6576, 0.1905, 0.613], ["N", 0.0842, 0.7296, 0.5056], ["O", 0.3511, 0.7553, 0.5884], ["Nb", 0.1891, 0.7561, 0.6281], ["Mg", 0.5771, 0.2924, 0.1911], ["N", 0.5542, 0.1149, 0.8257], ["O", 0.2288, 0.2334, 0.1208], ["Nb", 0.7435, 0.8529, 0.6441], ["O", 0.4065, 0.123, 0.9855], ["Nb", 0.2759, 0.4669, 0.4555], ["Nb", 0.0408, 0.5713, 0.1113], ["O", 0.0085, 0.0001, 0.4553], ["O", 0.0926, 0.5147, 0.4226], ["O", 0.0534, 0.5671, 0.9642], ["O", 0.2075, 0.8379, 0.0237]]}, "run_times": ["r²SCAN and HSE06 on the channel's crystal in our DFT code (4 atoms): 11 s on 16 vCPUs (Intel Xeon).", "melt, quench and vibrations of the glass with PET-MAD, 6 runs (105 atoms): 1,789 to 2,000 s each on 4 vCPUs (AMD EPYC).", "r²SCAN relaxation of the glass in our DFT code, 6 runs (105 atoms): 423 to 779 s each on 16 vCPUs (AMD EPYC, Intel Xeon).", "levels of the glass in our DFT code, once with HSE06 and twice with dielectric-dependent PBE0, 6 runs (105 atoms): 432 to 532 s each on 16 vCPUs (AMD EPYC, Intel Xeon).", "melt and quench of the insulator on the channel with PET-MAD, 10 runs (281 atoms): 1,163 to 2,845 s each on 16 vCPUs (AMD EPYC).", "r²SCAN relaxation of the stack in our DFT code, 10 runs (371 atoms): 392 to 809 s each on 16 vCPUs (AMD EPYC, Intel Xeon)."]}